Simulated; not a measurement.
{"formula": "CaPt5Sb", "space_group": "R-3", "property": "electric field gradients and quadrupole couplings", "method": {"name": "r²SCAN", "program": "dft", "known_error": "These runs use's own PAW data, which differ from the ground state's."}, "notes": ["The gradients are for atoms at rest. Vzz is the tensor's principal value of largest size. A coupling is the size of eQVzz/h, for the isotope's tabulated quadrupole moment Q (Stone, IAEA, INDC(NDS)-0833, 2021). A site's number counts its element's sites in the structure's order.", "Spin–orbit coupling is left out, which can move the gradients at and beside Pt and Sb. In our tests it moved some heavy elements' by next to nothing, and Bi's in Bi₂Se₃ by over half."], "caution": "Some of these results are doubtful; see the notes after them.", "values": {"sites": {"Ca1": {"Vzz_1e21_V_per_m2": 0.17, "asymmetry": 0.0, "isotope": "43Ca", "quadrupole_coupling_size_MHz": 0.167, "highest_NQR_line_MHz": 0.036}, "Ca2": {"Vzz_1e21_V_per_m2": 2.64, "asymmetry": 0.0, "isotope": "43Ca", "quadrupole_coupling_size_MHz": 2.61, "highest_NQR_line_MHz": 0.559}, "Pt1": {"Vzz_1e21_V_per_m2": -6.67, "asymmetry": 0.0, "Vzz_axis": "along c"}, "Pt2": {"Vzz_1e21_V_per_m2": -20.1, "asymmetry": 0.0, "Vzz_axis": "along c (towards a neighbouring Sb)"}, "Pt3": {"Vzz_1e21_V_per_m2": -18.5, "asymmetry": 0.02, "Vzz_axis": "at 89° to its shortest bond (to Sb)"}, "Sb": {"Vzz_1e21_V_per_m2": -21.8, "asymmetry": 0.0, "isotope": "121Sb", "quadrupole_coupling_size_MHz": 287, "highest_NQR_line_MHz": 86.0}}}, "structure": {"cell": {"a": 5.364, "c": 30.865}, "sites": [["Ca", "3a", 0, 0, 0], ["Ca", "3b", 0, 0, 0.5], ["Pt", "6c", 0, 0, 0.1659], ["Pt", "6c", 0, 0, 0.3123], ["Pt", "18f", 0.0021, 0.4468, 0.5727], ["Sb", "6c", 0, 0, 0.3943]], "relaxed_in": "r²SCAN", "starting_structure": "a calculated one, made by putting other elements into a structure from the Materials Project or the Crystallography Open Database and relaxing it with the learned potential PET-OMat"}, "ground_state": {"method": "r²SCAN", "program": "dft", "energy_above_hull_meV_per_atom": 30, "magnetic_order": "none"}, "notes_on_the_results": {"notes": ["By Löwdin's projections in the DFT code, Pt1's d orbitals hold 9.08 electrons, and dxy + dx²−y² − (dxz + dyz)/2 − dz² is +0.24, with z along the axis of Vzz; Pt2's d orbitals hold 9.12 electrons, and dxy + dx²−y² − (dxz + dyz)/2 − dz² is +0.22, with z along the axis of Vzz; Pt3's d orbitals hold 8.99 electrons, and dxy + dx²−y² − (dxz + dyz)/2 − dz² is +0.08, with z along the axis of Vzz. These counts move charge from anions to cations, so they compare only between sites with like neighbours, and to about 0.03 electron. A positive imbalance makes Vzz more positive, but uneven p orbitals, which aren't counted, often outweigh it.", "The gradient at Pt1, Pt2 and Pt3 is what is left of large parts that cancel.", "At Ca1, Ca2 and Sb, a coarser mesh of k-points may change the gradient by up to a quarter, or by 0.04 × 10²¹ V/m² where it is small.", "We haven't compared a gradient at Pt1, Pt2 and Pt3 with measurement, so the known error doesn't cover it."]}, "run_times": {"this_property": ["r²SCAN single point with electric field gradients (14 atoms, 864 k-points): 71 s on 16 vCPUs (Intel Xeon).", "r²SCAN single point with electric field gradients on a coarser k-mesh as a check (14 atoms, 400 k-points): 2.7 min on 4 vCPUs (Intel Xeon).", "r²SCAN single point (14 atoms, 400 k-points): 20 s on 16 vCPUs (Intel Xeon).", "Together these used 35 vCPU-minutes."]}}